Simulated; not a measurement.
{"formula": "Pd6Pt3Al", "space_group": "P2_1/m", "property": "relaxed structure and formation energy", "method": {"name": "r²SCAN", "program": "dft", "known_error": "On alloys and other crystals with few anions or none in our tests, it missed measured formation enthalpies by 0.05 eV per atom and volumes by 1.5% on average. Its competing phases and elements may have used any of our builds. Put on one zero, their energies agreed within 0.13 meV per atom in nine of ten, but about one magnetic run in fifty ended in another state."}, "notes": ["A learned potential took the relaxation's first steps, and DFT finished it. No distortion of lower symmetry was looked for, except any that an order of spins or orbitals brings, so the crystal may be unstable against one.", "The values with spin–orbit coupling rest on a further run, with no atom moved. All the others leave it out.", "The hull is built from a list of measured and predicted phases of these elements, in the same method. Most of those were relaxed by a learned potential and then loosely by DFT, which in a few left the potential's cell as it was.", "In our tests the cohesive energies of 22 transition metals missed by 0.4 eV per atom on average, and a compound carries its elements' errors in proportion.", "The states at the Fermi level are averaged over about 0.1 eV.", "A label such as Pd1 counts that element's sites, in the structure's order.", "The formation energy is relative to fcc Pd (ferromagnetic in r²SCAN, unlike the real metal; the moments lower that metal by about 10 meV per Pd atom), fcc Pt and fcc Al.", "Our list of phases has no other structure of this formula, so none was compared."], "values": {"formation_energy_eV_per_atom": -0.282, "energy_above_hull_meV_per_atom": 21, "cohesive_energy_eV_per_atom": 4.81, "band_gap_eV": 0.0, "states_at_fermi_level_per_eV_per_atom": 1.07, "unenhanced_sommerfeld_coefficient_mJ_per_K2_per_mol_of_atoms": 2.52, "density_g_per_cm3": 14.02, "volume_Å3_per_atom": 14.82, "magnetic_order": "none", "formation_energy_with_spin_orbit_eV_per_atom": -0.283, "band_gap_with_spin_orbit_eV": 0.0, "states_at_fermi_level_with_spin_orbit_per_eV_per_atom": 1.0, "dimensions_of_bonding": 3, "is_polar": false, "nearest_neighbours_Å": {"Pd–Al": 2.56, "Pd–Pd": 2.69, "Pd–Pt": 2.72}, "neighbours": {"Pd1": "1 Al at 2.56 Å, 7 Pd at 2.70 to 2.85 Å and 4 Pt (2 at 2.74, 1 at 2.75 and 1 at 2.79 Å) [cuboctahedron]", "Pd2": "8 Pd at 2.69 to 2.75 Å, 2 Al at 2.73 Å and 2 Pt at 2.80 Å [cuboctahedron]", "Pd3": "3 Al (2 at 2.60 and 1 at 2.72 Å), 5 Pd (1 at 2.69, 2 at 2.70 and 2 at 2.81 Å) and 4 Pt (1 at 2.78, 2 at 2.87 and 1 at 2.94 Å)", "Pd4": "5 Pd (1 at 2.70, 2 at 2.78 and 2 at 2.82 Å) and 7 Pt at 2.72 to 2.80 Å [cuboctahedron]", "Pd5": "1 Al at 2.58 Å, 6 Pd (2 at 2.71, 2 at 2.81 and 2 at 2.82 Å) and 5 Pt at 2.73 to 2.83 Å [cuboctahedron]", "Pd6": "3 Al (2 at 2.59 and 1 at 2.63 Å), 5 Pd (2 at 2.70, 1 at 2.71 and 2 at 2.82 Å) and 4 Pt (3 at 2.87 and 1 at 2.88 Å) [cuboctahedron]", "Pt1 and Pt2": "8 Pd at 2.73 to 2.94 Å and 4 Pt at 2.76 to 2.79 Å [cuboctahedron]", "Pt3": "10 Pd at 2.72 to 2.88 Å and 2 Pt at 2.76 Å [cuboctahedron]", "Al": "10 Pd at 2.56 to 2.73 Å and 2 Al at 3.04 Å [cuboctahedron]"}, "shortest_distances_of_other_pairs_Å": {"Pt–Al": 3.77}, "lowest_mixture_of_other_formulas": [{"formula": "Pd2Pt5Al", "space_group": "I4/mmm", "share_of_atoms": 0.356, "formation_energy_eV_per_atom": -0.395, "structure_is_by_analogy": true}, {"formula": "Pd5Al", "space_group": "Pnma", "share_of_atoms": 0.333, "formation_energy_eV_per_atom": -0.463, "structure_is_from": "the Materials Project"}, {"formula": "Pd3Pt", "space_group": "Cmmm", "share_of_atoms": 0.311, "formation_energy_eV_per_atom": -0.026, "structure_is_by_analogy": true}], "energy_above_that_mixture_meV_per_atom": 21}, "structure": {"cell": {"a": 8.604, "b": 3.931, "c": 8.768, "beta": 92.03}, "sites": [["Pd", "2e", 0.0462, 0.25, 0.3929], ["Pd", "2e", 0.1543, 0.25, 0.6923], ["Pd", "2e", 0.2263, 0.25, 0.9939], ["Pd", "2e", 0.4495, 0.25, 0.5985], ["Pd", "2e", 0.6548, 0.25, 0.199], ["Pd", "2e", 0.8725, 0.25, 0.8213], ["Pt", "2e", 0.3457, 0.25, 0.2924], ["Pt", "2e", 0.5518, 0.25, 0.9007], ["Pt", "2e", 0.7502, 0.25, 0.5118], ["Al", "2e", 0.9397, 0.25, 0.1164]], "relaxed_in": "r²SCAN", "before_relaxation": {"source": "a calculated one from the Alexandria database", "space_group": "P2_1/m", "cell": {"a": 8.684, "b": 3.972, "c": 8.839, "beta": 91.89}, "sites": [["Pd", "2e", 0.0461, 0.25, 0.3932], ["Pd", "2e", 0.1551, 0.25, 0.6922], ["Pd", "2e", 0.2264, 0.25, 0.9939], ["Pd", "2e", 0.4503, 0.25, 0.5987], ["Pd", "2e", 0.6534, 0.25, 0.1991], ["Pd", "2e", 0.873, 0.25, 0.8214], ["Pt", "2e", 0.3448, 0.25, 0.2925], ["Pt", "2e", 0.5524, 0.25, 0.9008], ["Pt", "2e", 0.7506, 0.25, 0.5115], ["Al", "2e", 0.9388, 0.25, 0.1175]]}}, "notes_on_the_results": {"notes": ["The relaxed crystal is itself among the listed phases, one from Alexandria.", "No lower state came from starting with parallel or opposed spins."]}, "run_times": {"relaxation_and_ground_state": ["The learned potential PET-MAD, first guess at the structure, which DFT may not use (20 atoms): 11 s on 4 vCPUs (Intel Xeon).", "r²SCAN single point (20 atoms, 36 k-points, spin-polarised): 53 s on 4 vCPUs (Intel Xeon).", "r²SCAN single point, 20 runs: from 8 s (20 atoms, 108 k-points, light settings) to 1.9 min (40 atoms, 54 k-points, spin-polarised, light settings) on 16 vCPUs, summing to 11 min.", "r²SCAN relaxation (20 atoms, 126 k-points, 5 steps): 20 s on 16 vCPUs (AMD EPYC).", "r²SCAN single point with band energies (20 atoms, 168 k-points, bands at 226 k-points): 29 s on 16 vCPUs (AMD EPYC).", "r²SCAN single point with density of states (20 atoms, 72 k-points, 576-point k-mesh for the density of states): 45 s on 16 vCPUs (Intel Xeon).", "r²SCAN+SOC single point with density of states (20 atoms, 72 k-points, 576-point k-mesh for the density of states): 1.7 min on 16 vCPUs (AMD EPYC).", "Together these used 3.9 vCPU-hours."]}}